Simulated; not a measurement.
{"material": "amorphous SiO₂/largely crystalline HfO₂ with an oxide layer of 50% Lu and 50% Ti", "family": "dipole layers between amorphous silica and largely crystalline hafnia", "design": {"dopant": "Lu", "codopant": "Ti", "share": 50}, "added_cations_1e14_per_cm2": {"Lu": 3.63, "Ti": 3.63}, "method": "Learned potentials made this structure. NEP89 quenched the two films, and PET-MAD relaxed them, and then, with every mass set to 25 u, melted the middle of the stack at 5000 K, held it at 3200 K for 4.5 ps, cooled it to 1400 K in 9 ps and then to 100 K, and relaxed it. r²SCAN at 500 eV (PAW, Γ point, dipole correction) then relaxed it for up to 12 steps, towards 0.12 eV/Å. Atoms tagged 0 stayed where the potentials put them, and those tagged 2 moved as one body. The undoped stacks' and crystalline oxides' values were calculated beforehand in the DFT code, with the same PAW files. A threshold shift is the vacuum step of a blank, which is the same stack with a layer of HfO₂, less this stack's.", "check_against_measurements": "This method missed its check: for six elements, differences between mean shifts were 0.32 V off, where 0.25 was allowed and predicting no change gives 0.44. That supports a large change's direction, and not its size. The other quantities are unchecked. No measured shift was compared for Lu. Measured with Ti alone, in other stacks: about +0.25 V for 1 nm of its oxide (Maeng et al., Applied Physics Letters 96, 082905, 2010).", "limits": "There is no silicon channel, gate metal or fixed charge, and the layer was put at the interface by hand. The potentials have no explicit long-range electrostatics. PET-MAD's energies favour large dipoles more than r²SCAN's do, so it probably exaggerates differences between layers. The slab's free faces can set its gap. The melt's height is fixed by an assumed volume for each oxide, which the added thickness mostly repeats.", "note": "This is one small glass. Its step scatters from glass to glass by 0.6 to 1.2 V, depending on the layer, so only the mean of many is a prediction. A state's shares are as the DFT code divides it among the atoms, and another division would give other shares.", "zero_of_the_shifts": "The blank only adds HfO₂ to HfO₂, which should shift nothing, yet its vacuum step lies 0.26 ± 0.05 V from that of the stack with no layer, for an unknown cause. So the zero of these shifts is unsure by about that much, and those from the blank were mostly more negative than the measured ones. This layer's mean shift is negative from the blank and positive from the stack with no layer, so the calculation doesn't show which way it moves a threshold.", "threshold_shift_of_all_cells_V": {"mean": -0.128, "standard_error": 0.069, "cells": 127, "mean_from_the_stack_with_no_layer": 0.135}, "r2SCAN": {"vacuum_step_hafnia_less_silica_eV": -0.142, "slab_gap_eV": 2.89, "highest_filled_state_shares": {"Si": 0.0, "O": 0.94, "Hf": 0.05, "Ti": 0.0, "Lu": 0.0}, "lowest_empty_state_shares": {"Si": 0.01, "O": 0.19, "Hf": 0.03, "Ti": 0.77, "Lu": 0.0}, "threshold_shift_V": -1.485, "largest_force_left_eV_per_angstrom": 0.376, "dopants": {"Lu": {"effective_coordination_number": 4.91, "oxygen_bond_angstrom": 2.19, "share_of_its_oxygens_on_Si": 0.61, "share_of_its_oxygens_on_Hf": 0.5}, "Ti": {"effective_coordination_number": 4.23, "oxygen_bond_angstrom": 1.857, "share_of_its_oxygens_on_Si": 0.31, "share_of_its_oxygens_on_Hf": 0.62}}, "Si_O_Si_bridges": 40, "oxygens_on_one_Si": 16, "O_O_bonds": 0}, "structure_from_the_learned_potentials": {"cell_angstrom": [10.5, 10.5, 29.0], "elements": "Si Si O O Si O O Si O Si Si Si O O O O Si Si O O O O Si O O O O O Si O Si O O O O O Si O Si O Si O O O O O O O O O Si O Si Si Si Si O Si O O O O O Si Si O O O O O O Si O O O O O O Hf O O O O O Hf O O Hf O Hf O O Hf O O O Hf Hf O Hf Hf O O Hf O O O O Hf Hf O Hf Hf Hf O O O O Hf O O O O O O O Hf O Hf Hf O O Hf O O O O Hf Hf Hf O Hf O O Ti O Lu Ti O Ti O O Lu O Lu O Ti O O O Lu O O O O O", "tags": "1001111011100101110100101010010110101001110001111110100011100001001110101122122121122222211111211212222112122221212111122211111121222121212111221111111111111111111111", "positions_angstrom": [[3.17, 2.913, 16.349], [10.06, 7.42, 6.294], [2.42, 7.739, 7.432], [4.696, 4.496, 12.543], [7.349, 2.775, 16.552], [0.746, 3.54, 9.497], [6.398, 3.914, 10.511], [6.4, 3.985, 6.84], [5.648, 10.067, 10.511], [3.014, 1.632, 11.772], [9.718, 0.251, 11.177], [7.18, 6.887, 5.988], [9.618, 8.591, 7.346], [2.007, 5.263, 12.914], [2.889, 2.609, 8.356], [9.85, 10.272, 12.706], [10.061, 3.123, 10.593], [7.674, 4.267, 9.61], [6.654, 5.325, 5.898], [10.102, 4.395, 11.622], [2.307, 5.9, 5.637], [6.117, 7.909, 5.257], [4.966, 3.718, 11.229], [0.992, 3.598, 6.831], [3.951, 4.408, 10.034], [8.722, 7.001, 5.428], [0.459, 6.555, 10.706], [6.251, 1.048, 8.404], [8.091, 9.01, 7.711], [4.505, 2.162, 11.298], [3.432, 8.661, 8.283], [0.234, 9.959, 10.092], [2.407, 0.827, 10.5], [0.709, 1.144, 8.278], [8.692, 3.033, 9.804], [4.889, 4.062, 7.41], [9.539, 5.987, 11.15], [2.571, 5.163, 8.111], [4.986, 8.916, 5.882], [3.946, 8.163, 9.803], [1.537, 0.162, 9.326], [7.428, 8.464, 13.815], [0.806, 8.001, 5.39], [0.138, 6.085, 7.055], [6.625, 2.439, 6.259], [6.257, 7.618, 11.475], [8.143, 0.605, 10.732], [8.742, 6.807, 12.272], [7.941, 2.802, 18.129], [8.441, 5.629, 10.001], [3.195, 9.536, 13.421], [2.778, 10.134, 8.275], [7.199, 7.193, 12.817], [1.266, 2.675, 8.165], [3.678, 4.028, 8.477], [6.469, 0.862, 6.779], [1.824, 8.756, 13.236], [5.045, 8.63, 11.01], [4.251, 3.001, 15.196], [7.447, 4.266, 8.04], [7.717, 10.283, 6.723], [4.834, 8.659, 7.488], [3.55, 8.438, 5.195], [6.921, 0.144, 9.722], [1.484, 5.181, 6.885], [7.299, 7.582, 7.473], [2.237, 6.624, 17.977], [7.737, 9.351, 9.194], [10.403, 1.728, 11.21], [5.354, 0.035, 5.855], [3.083, 0.651, 13.057], [2.321, 7.546, 5.818], [10.14, 7.621, 19.428], [7.801, 1.054, 20.158], [3.61, 4.48, 23.753], [6.056, 7.975, 23.801], [7.912, 9.781, 18.249], [6.375, 6.223, 21.989], [7.492, 0.975, 22.269], [4.873, 6.477, 17.809], [3.654, 6.22, 21.793], [6.181, 8.74, 16.516], [9.984, 5.577, 17.548], [8.909, 9.722, 21.792], [7.493, 4.474, 22.275], [8.863, 7.975, 23.75], [3.609, 0.976, 23.744], [2.244, 7.972, 22.271], [6.051, 0.97, 23.794], [10.279, 4.017, 16.375], [2.442, 4.524, 20.177], [6.524, 1.361, 16.658], [9.322, 9.55, 19.634], [4.874, 4.739, 19.864], [8.857, 0.977, 23.745], [1.53, 7.843, 15.931], [3.46, 7.478, 16.574], [10.157, 6.223, 23.378], [0.191, 5.061, 14.654], [2.244, 4.474, 22.275], [4.909, 9.721, 23.373], [6.374, 2.725, 21.987], [1.129, 9.724, 21.991], [6.302, 4.576, 18.558], [2.974, 1.358, 16.901], [6.054, 4.47, 23.805], [0.33, 9.489, 18.086], [8.903, 2.728, 21.793], [4.906, 6.221, 23.381], [2.241, 0.975, 22.273], [3.654, 2.731, 21.794], [9.061, 5.948, 19.686], [7.495, 7.972, 22.274], [3.647, 2.99, 19.629], [1.125, 6.222, 21.984], [6.366, 4.069, 16.52], [4.231, 8.9, 12.346], [3.832, 9.367, 14.921], [9.364, 2.652, 19.682], [8.861, 4.48, 23.751], [3.657, 9.72, 21.788], [1.124, 2.723, 21.983], [2.773, 1.015, 19.796], [3.34, 9.275, 17.666], [7.746, 8.065, 20.176], [10.204, 4.379, 19.949], [1.1, 0.785, 17.713], [7.448, 6.258, 18.364], [10.156, 9.722, 23.38], [3.5, 6.281, 19.577], [0.806, 7.971, 23.8], [0.8, 0.975, 23.802], [4.906, 2.723, 23.38], [5.548, 2.425, 19.042], [0.804, 4.471, 23.801], [7.627, 4.398, 20.134], [3.613, 7.974, 23.743], [3.653, 9.557, 19.67], [10.155, 2.724, 23.378], [0.288, 7.518, 17.425], [10.366, 0.882, 19.627], [6.476, 8.076, 18.529], [6.38, 9.722, 21.981], [8.903, 6.225, 21.792], [10.01, 0.672, 14.379], [3.526, 6.317, 14.969], [1.481, 6.922, 14.071], [1.232, 3.735, 13.786], [1.742, 3.421, 15.656], [7.837, 8.933, 15.524], [2.441, 8.029, 20.193], [0.01, 2.398, 13.861], [5.095, 4.924, 14.549], [8.471, 0.116, 15.15], [4.688, 0.026, 16.439], [5.423, 10.264, 18.732], [6.733, 1.021, 18.664], [8.654, 3.053, 15.676], [3.403, 3.707, 17.736], [2.128, 2.966, 12.087], [1.92, 5.039, 10.913], [6.644, 6.003, 13.697], [0.603, 0.491, 15.796], [4.947, 7.957, 19.83], [9.162, 7.956, 16.213], [0.194, 2.599, 17.807]]}, "structure_after_r2SCAN": {"cell_angstrom": [10.5, 10.5, 29.0], "elements": "Si Si O O Si O O Si O Si Si Si O O O O Si Si O O O O Si O O O O O Si O Si O O O O O Si O Si O Si O O O O O O O O O Si O Si Si Si Si O Si O O O O O Si Si O O O O O O Si O O O O O O Hf O O O O O Hf O O Hf O Hf O O Hf O O O Hf Hf O Hf Hf O O Hf O O O O Hf Hf O Hf Hf Hf O O O O Hf O O O O O O O Hf O Hf Hf O O Hf O O O O Hf Hf Hf O Hf O O Ti O Lu Ti O Ti O O Lu O Lu O Ti O O O Lu O O O O O", "tags": "1001111011100101110100101010010110101001110001111110100011100001001110101122122121122222211111211212222112122221212111122211111121222121212111221111111111111111111111", "positions_angstrom": [[2.454, 3.481, 16.144], [10.06, 7.42, 6.294], [2.42, 7.739, 7.432], [4.315, 4.915, 12.288], [6.661, 3.454, 16.286], [0.72, 3.6, 9.451], [6.416, 4.137, 10.606], [6.4, 3.985, 6.84], [5.617, 10.138, 10.492], [2.939, 1.854, 11.707], [9.717, 0.287, 11.145], [7.18, 6.887, 5.988], [9.618, 8.591, 7.346], [1.769, 5.393, 13.072], [2.889, 2.609, 8.356], [9.713, 10.345, 12.688], [10.083, 3.173, 10.574], [7.683, 4.348, 9.618], [6.654, 5.325, 5.898], [10.042, 4.443, 11.632], [2.307, 5.9, 5.637], [6.117, 7.909, 5.257], [4.929, 3.954, 11.209], [0.992, 3.598, 6.831], [3.997, 4.504, 9.95], [8.722, 7.001, 5.428], [0.415, 6.674, 11.031], [6.251, 1.048, 8.404], [8.091, 9.01, 7.711], [4.489, 2.404, 11.406], [3.432, 8.661, 8.283], [0.271, 9.97, 10.107], [2.466, 0.932, 10.444], [0.709, 1.144, 8.278], [8.659, 3.1, 9.865], [4.889, 4.062, 7.41], [9.464, 6.043, 11.22], [2.571, 5.163, 8.111], [4.986, 8.916, 5.882], [3.873, 8.222, 9.826], [1.56, 0.192, 9.338], [7.113, 8.636, 13.607], [0.806, 8.001, 5.39], [0.138, 6.085, 7.055], [6.625, 2.439, 6.259], [6.104, 7.618, 11.356], [8.156, 0.645, 10.652], [8.528, 6.831, 12.268], [7.188, 3.534, 17.869], [8.503, 5.701, 9.95], [3.001, 9.737, 13.215], [2.778, 10.134, 8.275], [6.97, 7.266, 12.753], [1.266, 2.675, 8.165], [3.678, 4.028, 8.477], [6.469, 0.862, 6.779], [1.72, 8.944, 12.732], [4.968, 8.731, 11.006], [3.508, 3.526, 14.959], [7.447, 4.266, 8.04], [7.717, 10.283, 6.723], [4.834, 8.659, 7.488], [3.55, 8.438, 5.195], [6.914, 0.156, 9.708], [1.484, 5.181, 6.885], [7.299, 7.582, 7.473], [1.52, 7.292, 17.749], [7.687, 9.33, 9.187], [10.429, 1.746, 11.114], [5.354, 0.035, 5.855], [2.985, 0.871, 12.983], [2.321, 7.546, 5.818], [9.414, 8.294, 19.188], [7.002, 1.85, 19.909], [2.834, 5.216, 23.484], [5.279, 8.71, 23.531], [7.212, 10.538, 18.066], [5.599, 6.958, 21.719], [6.716, 1.71, 21.999], [4.167, 7.127, 17.565], [2.878, 6.955, 21.523], [5.6, 9.426, 16.249], [9.302, 6.293, 17.262], [8.133, 10.458, 21.522], [6.717, 5.209, 22.005], [8.087, 8.71, 23.48], [2.833, 1.711, 23.474], [1.468, 8.707, 22.001], [5.274, 1.706, 23.524], [9.578, 4.678, 16.188], [1.701, 5.249, 19.901], [5.86, 2.029, 16.372], [8.628, 10.225, 19.409], [4.136, 5.43, 19.609], [8.081, 1.712, 23.476], [0.804, 8.25, 15.532], [2.76, 8.063, 16.292], [9.381, 6.958, 23.108], [-0.487, 5.454, 14.298], [1.468, 5.209, 22.005], [4.132, 10.456, 23.103], [5.598, 3.46, 21.717], [0.353, 10.459, 21.721], [5.544, 5.31, 18.272], [2.297, 1.948, 16.709], [5.278, 5.205, 23.535], [-0.261, 10.158, 17.979], [8.126, 3.463, 21.523], [4.13, 6.956, 23.111], [1.464, 1.71, 22.004], [2.877, 3.466, 21.524], [8.305, 6.664, 19.417], [6.719, 8.708, 22.005], [2.913, 3.714, 19.377], [0.349, 6.957, 21.714], [5.63, 4.717, 16.238], [4.256, 9.091, 12.393], [3.273, 9.68, 14.819], [8.594, 3.372, 19.445], [8.085, 5.216, 23.481], [2.881, 10.456, 21.518], [0.348, 3.458, 21.714], [1.98, 1.713, 19.466], [2.668, 9.863, 17.394], [7.02, 8.763, 19.907], [9.437, 5.097, 19.69], [0.411, 1.49, 17.654], [6.721, 6.971, 18.062], [9.38, 10.457, 23.11], [2.773, 6.988, 19.337], [0.029, 8.706, 23.531], [0.024, 1.71, 23.532], [4.13, 3.458, 23.11], [4.783, 3.123, 18.75], [0.028, 5.206, 23.531], [6.855, 5.127, 19.859], [2.837, 8.709, 23.473], [2.936, 10.235, 19.384], [9.379, 3.459, 23.108], [-0.324, 8.205, 17.21], [9.597, 1.588, 19.439], [5.786, 8.803, 18.266], [5.604, 10.457, 21.711], [8.127, 6.96, 21.522], [9.506, 0.987, 14.226], [3.016, 6.904, 14.712], [0.972, 7.291, 13.665], [0.547, 4.106, 13.648], [0.977, 3.908, 15.519], [7.206, 9.484, 15.226], [1.712, 8.746, 19.922], [-0.57, 2.636, 13.601], [4.463, 5.4, 14.38], [7.794, 0.639, 14.711], [4.01, 0.641, 16.184], [4.694, 10.963, 18.426], [6.006, 1.744, 18.389], [7.979, 3.739, 15.436], [2.667, 4.376, 17.466], [1.991, 3.151, 11.904], [2.082, 5.168, 11.094], [6.304, 6.143, 13.643], [-0.074, 1.015, 15.744], [4.24, 8.669, 19.564], [8.513, 8.728, 16.129], [-0.572, 3.286, 17.625]]}, "run_times": ["melt and quench of 2 cells with the learned potential PET-MAD, 64 runs (166 atoms): 2,174 to 5,168 s each on 4 vCPUs (AMD EPYC, Intel Xeon).", "r²SCAN relaxation, 128 runs (166 atoms): 127 to 1,199 s each on 16 vCPUs (AMD EPYC, Intel Xeon).", "HSE06 single point, 3 runs (166 atoms): 508 to 997 s each on 16 vCPUs (AMD EPYC, Intel Xeon)."]}